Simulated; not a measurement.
{"formula": "HfZrFe2", "space_group": "Fm-3m", "property": "magnetocrystalline anisotropy and orbital moments", "method": {"name": "r²SCAN with spin–orbit coupling, in the projected form, by second variation, summed by tetrahedra", "program": "dft", "known_error": "On 20 ferromagnetic metals in our tests, given their measured structures and orders, it had the measured easy direction for 16 and the anisotropy constant within a factor of two for 10, but another order can reverse its sign. r²SCAN has no unique form for spins that can tilt. On 60 random magnets with small cells, in the DFT code but with smearing, older PAW data and coarser k-meshes, the spin–orbit part in its multicollinear form, which we trust less, differed from the projected form's by a median of 21%, and had the other sign for 6. In the projected form, second variation came within 10% of self-consistent runs for 56 of the 58 of those that had both."}, "notes": ["With so heavy an element, second variation can be a third off a self-consistent result.", "The anisotropy is for 0 K, and includes the dipolar energy. We haven't tested the orbital moments against measurements.", "The remaining notes are on the crystal's structure and ground state.", "r²SCAN puts the magnetic metals Cr, Fe and Co too low in energy beside many of their compounds, so one that has been made can seem unstable, most of all where that element is among its competing phases.", "r²SCAN can give a metal moments that are too large, or that the real one lacks, and can choose the wrong order."], "caution": "The crystal's structure or ground state is in some doubt; see the notes after the results.", "structure": {"cell": {"a": 6.319}, "sites": [["Hf", "4a", 0, 0, 0], ["Zr", "4b", 0.5, 0.5, 0.5], ["Fe", "8c", 0.25, 0.25, 0.25]], "relaxed_in": "r²SCAN", "starting_structure": "a calculated one from the Materials Project"}, "values": {"anisotropy_constant_MJ_per_m3": 2.59, "anisotropy_energy_meV_per_magnetic_atom": 0.51, "easy_axis": "c", "direction_is_clear_of_the_k_point_error": true, "orbital_moments_μB": {"spins along c": {"Fe": 0.019}, "spins along a": {"Fe": 0.016}}}, "ground_state": {"method": "r²SCAN", "program": "dft", "energy_above_hull_meV_per_atom": 117, "magnetic_order": "antiferromagnetic"}, "notes_on_the_results": {"notes": ["In the calculated order, spins are opposed in 1/3 of the Fe–Fe pairs at 3.16 Å and in 2/3 at 4.47 Å. The real crystal's pattern can be another.", "Spin–orbit coupling is added to the collinear state by second variation. In r²SCAN the spin moments within atomic spheres are Fe ±1.30 μB.", "The easy axis is c. Spins at right angles to it, along a, cost 0.51 meV per magnetic atom more, so K = 2.59 MJ/m³, to within about 0.06 from the k-points and how they are summed. The order has less symmetry than the crystal, and this is for the domain whose spins are reversed by the shortest step along [011] and kept by that along [110].", "In meV per magnetic atom, the energy along a less that along c is made of +0.50 from spin–orbit coupling in second variation with smearing, +0.02 from removing the smearing and −0.01 from the dipolar fields between the atoms (without a sample's shape). Half the change in each element's spin–orbit energy is Hf +0.49, Zr −0.06, Fe +0.04. That splits what two elements cause together equally between them, and would add up to the first part if second order were exact.", "Orbital moments are means over a site's atoms, projected on orthogonalised (Löwdin) atomic orbitals, in second variation, and positive where parallel to the atom's spin.", "The dipolar part is summed over the spin density of the run without spin–orbit coupling. It leaves out each atom's field on itself, taking an atom to be all the points that lie nearest to it.", "In its projected form, r²SCAN sees the spin density only along the direction that is being tested, so a tilt of the spins away from that direction has no exchange field.", "The finest k-mesh has 3,456 points. The directions' energies are summed on it by tetrahedra, which have no smearing but converge more slowly with the k-mesh. The density, the spin and orbital moments and the elements' shares have a Gaussian smearing of 0.1 eV. The PAW data and the cutoff, of 561 eV, are the defaults of the DFT code.", "The remaining notes are on the crystal's structure and ground state.", "In its magnetic order, a distortion strains the crystal by up to 1.0%, which is averaged out in the structure that is given."]}, "run_times": {"this_property": ["r²SCAN single point (8 atoms, 432 k-points, spin-polarised): 34 s on 4 vCPUs (Intel Xeon).", "NumPy and SciPy, dipolar sum over the spin density: 5 s on 4 vCPUs (Intel Xeon).", "r²SCAN single point with force-theorem magnetic anisotropy, continued from the converged state (8 atoms, 432 k-points, 3,456-point k-mesh for the non-self-consistent bands, spin-polarised): 4.5 min on 4 vCPUs (Intel Xeon).", "Together these used 21 vCPU-minutes."]}}